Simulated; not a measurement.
{"formula": "Y6As2TeS3", "space_group": "C2/m", "property": "Bader charges", "method": {"name": "r²SCAN, with Bader's analysis of the density", "program": "our DFT code", "known_error": "In our tests on over 100 crystals, our DFT code's and VASP's mean charges of an element differed by 0.01 e in the median, and by about 0.3 e at most, in perchlorates, where our DFT code's match a calculation with all the electrons."}, "notes": ["Sites are numbered by element in the order of the structure's list, and are given only where an element's atoms differ by 0.05 e or more.", "A Bader charge is not an oxidation state: in a salt it's usually smaller, and in an alloy it also counts how the atoms share the space.", "Our own script averages the atoms' charges, and gives any maximum of the density on a bond between two like atoms of a non-metal or metalloid to those atoms.", "Electrons between the atoms, as in an electride, count as an atom's unless the density has a maximum there.", "The values leave out spin–orbit coupling."], "structure": {"cell": {"a": 17.65, "b": 4.052, "c": 8.132, "beta": 102.84}, "sites": [["Y", "4i", 0.167, 0, 0.5836], ["Y", "4i", 0.1766, 0, 0.0901], ["Y", "4i", 0.4994, 0, 0.7214], ["As", "4i", 0.3334, 0, 0.6672], ["Te", "2a", 0, 0, 0], ["S", "2c", 0, 0, 0.5], ["S", "4i", 0.3365, 0, 0.1669]], "relaxed_in": "r²SCAN", "starting_structure": "a calculated one from the Alexandria database"}, "values": {"mean_charges_e": {"Y": 1.74, "As": -1.97, "Te": -1.44, "S": -1.69}, "charges_of_unlike_sites_e": {"S1": -1.76, "S2": -1.66}, "mean_basin_volumes_Å3": {"Y": 15.8, "As": 33.0, "Te": 37.1, "S": 28.5}}, "ground_state": {"method": "r²SCAN", "program": "our DFT code", "energy_above_hull_meV_per_atom": 40, "magnetic_order": "none"}, "run_times": {"this_property": ["Our DFT code, r²SCAN single point with Bader charges (12 atoms, 288 k-points): 16 s on 16 vCPUs (AMD EPYC)."]}}